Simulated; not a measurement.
{"fragment": "BBB", "formula": "B3", "face": "γ-TiAl(110)", "about": "Part of a survey of atoms and small clusters of C, B, Si and P, some with N or O, which a precursor or co-reactant might leave in the thermal atomic layer deposition of TiAl on itself. The slab was cut from the crystal at rev-vdW-DF2's lattice (a = 2.808, c = 4.064 Å), and is 8.4 Å thick, with its lowest 57% of atoms held and Al outermost. Its indices are those of the usual four-atom cell, whose a is √2 times that one. In rev-vdW-DF2 it had the lowest surface energy, by only 1 to 3%, of 8 endings of 5 low-index faces that aren't polar, each in its smallest cell, at chemical potentials midway between those of the film's equilibria with its two neighbouring solids. In rev-vdW-DF2's tests of this slab with Cl, CO and an adatom, a finer k-mesh than the energies' moved an energy of adsorption by up to 0.02 eV (1.3%), a wider cell (where the site was the same) by 0.02 eV (1.4%), and more held layers by 0.09 eV (6.0%), where the percentages are of those energies' mean size. The film is taken to be this form of the crystal, though it may grow in another, or be amorphous. The clean slab has no moment in rev-vdW-DF2, but r²SCAN+rVV10 has a magnetic state that is 5 meV an atom lower, which isn't used.", "method": "Plane-wave PAW DFT. rev-vdW-DF2 made the structures and vibrations, from starts that learned potentials proposed, and r²SCAN+rVV10, optB88-vdW and RPBE are single points on those structures. optB88-vdW is close kin to rev-vdW-DF2, so their agreement shows little, and RPBE has no dispersion, so it binds large fragments too weakly. A star marks what is adsorbed. Each fragment is alone in its cell on a clean face, where a film that grows is crowded and rough. Energies are electronic, with no zero-point energy unless they say so. The slab is Al48Ti36, with its lowest 48 atoms held, in a cell of 1.37 nm² by 22.5 Å, with a dipole correction. Its k-mesh is 2×2 shifted for structures and 3×3 for energies, which are extrapolated from a Gaussian smearing of 0.2 eV. Each energy had a search for lower electronic states. rev-vdW-DF2's also tested for a magnet, and the other methods have spin only where it found one. Free molecules and solids were relaxed in rev-vdW-DF2 too, in cells and meshes of their own, and each method has one cutoff for them and the slab. Atoms count as bonded within 1.22 times the sum of their covalent radii plus 0.1 Å, and hollows of different stacking aren't told apart. Wavenumbers are with the slab held still, so by the reduced mass the stretch of a bond to one of its atoms is too low, by up to about half where that atom is much the lighter.", "search": "The learned potential PET-MAD relaxed 112 starts, which were made by docking it at random sites. It then tried 64 changes to the lowest. Another learned potential relaxed 144 more starts. DFT relaxed 2 of the proposed structures.", "known_errors": ["Against 9 binding energies of H, O and small molecules on Ru, Rh and Ir, derived from measurements, the mean absolute error was 0.33 eV (29% of the mean size) in rev-vdW-DF2, 0.49 (43%) in r²SCAN+rVV10, 0.33 (29%) in optB88-vdW and 0.29 (25%) in RPBE. In rev-vdW-DF2, all of them were too strong. RPBE's error is mostly that of NH₃ and two alkanes, which it binds too weakly or not at all. In rev-vdW-DF2, 7 differences between them of over 0.2 eV (0.61 on average) were 25% off, and 100% had the right sign. So rev-vdW-DF2 missed our pass mark (0.2 eV and 25%, with differences under 50% off and 85% right in sign). Trends between faces are barely tested. No measured case had a halogen, a precursor or a large ligand, or was on Mo or a compound.", "No measured case had B, Si, P, a bare cluster or a C–C scission, and the error in an energy of formation grows with each atom.", "A random 75 early fragments were searched again, about three times as hard and from another seed. In rev-vdW-DF2 that found a state over 0.1 eV lower (3% of a mean formation energy) in 6 of them, by at most 0.8 eV. The larger ones among them had had about 50 to 65 starts on PET-MAD, where later ones have 112."], "first_starts_that_became_something_else_on_PET-MAD": {"cyclo[BBB]*": 23}, "formation_energy_eV": {"reaction": "3 BH3(g) → BBB* + 4.5 H2(g)", "rev-vdW-DF2": -2.94, "r²SCAN+rVV10": -2.97, "optB88-vdW": -2.64, "RPBE": -2.26, "range": "0.71 eV, 26% of their mean size (0.33 eV without RPBE)", "signs": "agree"}, "formation_energy_per_atom_eV": {"rev-vdW-DF2": -0.98, "r²SCAN+rVV10": -0.99, "optB88-vdW": -0.88, "RPBE": -0.75}, "in_rev-vdW-DF2": {"bonded": "B to 2 Al and 2 Ti (×2); B to 1 Ti", "bonds_to_the_slab_Å": {"B1–Al(s)": [2.14, 2.14], "B1–Ti(s)": [2.18, 2.42], "B2–Ti(s)": [2.38], "B3–Al(s)": [2.14, 2.14], "B3–Ti(s)": [2.18, 2.42]}, "own_bonds_Å": {"B1–B2": 1.58, "B2–B3": 1.58}, "bader_charge_e": -3.74, "bader_charges_e": {"B1": -1.54, "B2": -0.66, "B3": -1.54}, "work_function_eV": {"clean": 4.29, "with_it": 4.44}, "d_band_centre_of_the_bonded_atoms_when_clean_eV": 1.13, "largest_move_of_a_slab_atom_Å": 0.12, "wavenumbers_cm-1": "189 254 358 428 438 598 612 870 1180", "poses_and_their_eV_above_it_on_the_structures_mesh": [["B to 2 Al and 2 Ti (×2); B to 1 Ti", 0.0], ["B to 3 Al and 4 Ti; B to 3 Al and 2 Ti; B to 2 Al and 2 Ti", 0.56]], "structure_Å": "B1 0.00 0.00 0.45; B2 0.00 -1.51 0.94; B3 0.00 -3.01 0.45; Ti(s) 0.00 -1.51 -1.44; Ti(s) 0.00 1.31 -1.29; Al(s) -2.11 -0.07 0.10; Al(s) 2.10 -0.09 0.10; Ti(s) -0.01 -4.32 -1.29; Al(s) -2.11 -2.92 0.10; Al(s) 2.10 -2.94 0.10"}, "run_times": ["a search for a fragment's poses with the learned potential PET-MAD (87 atoms): 351 s on 16 vCPUs (AMD EPYC).", "relaxations with a learned potential, and not DFT (87 atoms): 11 s on one shared H100.", "rev-vdW-DF2 relaxation of a slab, 3 runs (84 to 87 atoms): 24 to 64 s each on 16 vCPUs (AMD EPYC, Intel Xeon).", "rev-vdW-DF2 single point on a slab, with a search for lower electronic states, 3 runs (84 to 87 atoms): 16 to 652 s each on 16 vCPUs (AMD EPYC, Intel Xeon).", "r²SCAN+rVV10 single point on a slab, with a search for lower electronic states, 2 runs (84 to 87 atoms): 80 to 207 s each on 16 vCPUs (AMD EPYC, Intel Xeon).", "optB88-vdW single point on a slab, with a search for lower electronic states, 2 runs (84 to 87 atoms): 35 to 42 s each on 16 vCPUs (AMD EPYC).", "RPBE single point on a slab, with a search for lower electronic states, 2 runs (84 to 87 atoms): 23 to 61 s each on 16 vCPUs (AMD EPYC, Intel Xeon).", "rev-vdW-DF2 force constants of an adsorbate by finite differences in the DFT code (87 atoms): 291 s on 16 vCPUs (AMD EPYC)."]}